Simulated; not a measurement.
{"formula": "BaLa4Se6", "space_group": "Cmcm", "property": "relaxed structure and formation energy", "method": {"name": "r²SCAN+rVV10", "program": "dft", "known_error": "On compounds with a large volume per atom in our tests, it missed measured formation enthalpies by 0.06 eV per atom and volumes by 1.7% on average. Its competing phases and elements may have used any of our builds. Put on one zero, their energies agreed within 0.13 meV per atom in nine of ten, but about one magnetic run in fifty ended in another state."}, "notes": ["A learned potential took the relaxation's first steps, and DFT finished it. No distortion of lower symmetry was looked for, except any that an order of spins or orbitals brings, so the crystal may be unstable against one.", "The hull is built from a list of measured and predicted phases of these elements, in the same method. Most of those were relaxed by a learned potential and then loosely by DFT, which in a few left the potential's cell as it was.", "The states at the Fermi level are averaged over about 0.1 eV.", "A label such as La1 counts that element's sites, in the structure's order.", "The formation energy is relative to bcc Ba, double hcp La and trigonal Se.", "Our list of phases has no other structure of this formula, so none was compared."], "values": {"formation_energy_eV_per_atom": -2.307, "energy_above_hull_meV_per_atom": 36, "cohesive_energy_eV_per_atom": 5.52, "band_gap_eV": 0.0, "states_at_fermi_level_per_eV_per_atom": 0.34, "unenhanced_sommerfeld_coefficient_mJ_per_K2_per_mol_of_atoms": 0.8, "density_g_per_cm3": 5.74, "volume_Å3_per_atom": 30.71, "magnetic_order": "none", "dimensions_of_bonding": 3, "is_polar": false, "nearest_neighbours_Å": {"La–Se": 2.89, "Ba–Se": 3.19}, "neighbours": {"Ba": "8 Se (2 at 3.19, 4 at 3.35 and 2 at 3.86 Å)", "La1": "6 Se at 2.89 to 3.13 Å [LaSe₆ octahedron]", "La2": "6 Se at 2.98 to 3.12 Å [LaSe₆ octahedron]", "Se1": "6 La (4 at 3.06 and 2 at 3.13 Å)", "Se2": "2 La at 2.89 Å (133° apart) and 2 Ba at 3.19 Å", "Se3": "5 La (2 at 3.04, 2 at 3.05 and 1 at 3.12 Å) and 1 Ba at 3.86 Å", "Se4": "3 La (1 at 2.98 and 2 at 3.00 Å) and 2 Ba at 3.35 Å"}, "lowest_mixture_of_other_formulas": [{"formula": "BaLa2Se4", "space_group": "I-42d", "share_of_atoms": 0.636, "formation_energy_eV_per_atom": -2.383, "structure_is_from": "the Materials Project"}, {"formula": "LaSe", "space_group": "Fm-3m", "share_of_atoms": 0.364, "formation_energy_eV_per_atom": -2.274, "structure_is_from": "the Materials Project"}], "energy_above_that_mixture_meV_per_atom": 36}, "structure": {"cell": {"a": 4.335, "b": 14.229, "c": 21.905}, "sites": [["Ba", "4c", 0, 0.1605, 0.25], ["La", "8f", 0, 0.0934, 0.6292], ["La", "8f", 0, 0.3617, 0.5407], ["Se", "4a", 0, 0, 0], ["Se", "4c", 0, 0.8251, 0.25], ["Se", "8f", 0, 0.2692, 0.0884], ["Se", "8f", 0, 0.4565, 0.6618]], "relaxed_in": "r²SCAN+rVV10", "before_relaxation": {"source": "a calculated one from the Alexandria database", "space_group": "Cmcm", "cell": {"a": 4.351, "b": 14.324, "c": 22.101}, "sites": [["Ba", "4c", 0, 0.1592, 0.25], ["La", "8f", 0, 0.0945, 0.6287], ["La", "8f", 0, 0.3625, 0.5407], ["Se", "4a", 0, 0, 0], ["Se", "4c", 0, 0.8252, 0.25], ["Se", "8f", 0, 0.2691, 0.0871], ["Se", "8f", 0, 0.4582, 0.6609]]}}, "notes_on_the_results": {"notes": ["Through its 8 Se, Ba shares faces with 2 Ba, edges with 10 La, and corners with 6 La. Through its 6 Se, La1 shares edges with 3 Ba and 7 La, and corners with 2 Ba and 4 La (La–Se–La 133 to 180°). Through its 6 Se, La2 shares edges with 2 Ba and 10 La, and corners with 1 Ba and 4 La (La–Se–La 177 to 180°).", "The relaxed crystal is itself among the listed phases, one from Alexandria.", "No lower state came from starting with parallel or opposed spins."]}, "run_times": {"relaxation_and_ground_state": ["The learned potential PET-MAD, first guess at the structure, which DFT may not use (22 atoms): 13 s on 4 vCPUs (AMD EPYC).", "r²SCAN+rVV10 single point, 6 runs: from 18 s (22 atoms, 48 k-points, spin-polarised, light settings) to 76 s (44 atoms, 24 k-points, spin-polarised, light settings) on 16 vCPUs, summing to 3.4 min.", "r²SCAN+rVV10 single point, 5 runs (22 atoms, 48 k-points, light settings): from 18 s to 2.7 min (spin-polarised) on 4 vCPUs, summing to 7.6 min.", "r²SCAN+rVV10 single point (22 atoms, 48 k-points, spin-polarised, light settings): 3 s on one H100 GPU.", "r²SCAN+rVV10 relaxation (22 atoms, 54 k-points, 7 steps): 28 s on 16 vCPUs (AMD EPYC).", "r²SCAN+rVV10 single point with band energies (22 atoms, 96 k-points, bands at 86 k-points): 65 s on 16 vCPUs (AMD EPYC).", "Together these used 1.8 vCPU-hours and 3 s of an H100."]}}